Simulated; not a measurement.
{"formula": "MnCoZnGa", "space_group": "I-42m", "property": "Bader charges", "method": {"name": "r²SCAN, with Bader's analysis of the density", "program": "our DFT code", "known_error": "In our tests on over 100 crystals, our DFT code's and VASP's mean charges of an element differed by 0.01 e in the median, and by about 0.3 e at most, in perchlorates, where our DFT code's match a calculation with all the electrons."}, "notes": ["A Bader charge is not an oxidation state: in a salt it's usually smaller, and in an alloy it also counts how the atoms share the space.", "Our own script averages the atoms' charges, and gives any maximum of the density on a bond between two like atoms of a non-metal or metalloid to those atoms.", "Electrons between the atoms, as in an electride, count as an atom's unless the density has a maximum there.", "The remaining notes are on the crystal's structure and ground state.", "r²SCAN puts the magnetic metals Cr, Fe and Co too low in energy beside many of their compounds, so one that has been made can seem unstable, most of all where that element is among its competing phases.", "r²SCAN can give a metal moments that are too large, or that the real one lacks, and can choose the wrong order."], "values": {"mean_charges_e": {"Mn": 0.46, "Co": -0.28, "Zn": -0.03, "Ga": -0.15}, "mean_basin_volumes_Å3": {"Mn": 11.7, "Co": 13.1, "Zn": 12.5, "Ga": 14.1}}, "structure": {"cell": {"a": 6.01, "c": 11.38}, "sites": [["Mn", "4c", 0, 0.5, 0], ["Mn", "4e", 0, 0, 0.2377], ["Co", "2a", 0, 0, 0], ["Co", "2b", 0, 0, 0.5], ["Co", "4d", 0, 0.5, 0.25], ["Zn", "8i", 0.2435, 0.2435, 0.3745], ["Ga", "8i", 0.2435, 0.2435, 0.6258]], "relaxed_in": "r²SCAN", "starting_structure": "a calculated one from the Open Quantum Materials Database"}, "ground_state": {"method": "r²SCAN", "program": "our DFT code", "energy_above_hull_meV_per_atom": 77, "magnetic_order": "ferrimagnetic"}, "notes_on_the_results": {"notes": ["The remaining notes are on the crystal's structure and ground state.", "The crystal's relaxation began in space group F-43m with 4 atoms in the primitive cell, and didn't keep that symmetry."]}, "run_times": {"this_property": ["Our DFT code, r²SCAN single point with Bader charges (16 atoms, 432 k-points, spin-polarised): 72 s on 16 vCPUs (AMD EPYC)."]}}